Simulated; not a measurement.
{"formula": "Ca2FeSbO6", "space_group": "P2_1/c", "property": "surface energy and band edges", "of": {"face": "(0 1 0)", "termination": "2 O, with Ca at 0.87 Å beneath it as cut"}, "method": {"name": "r²SCAN+U (U = 2.5 eV on Fe) on a slab, with HSE06 for the band edges that are marked so", "program": "dft", "known_error": "Magnets with a gap are untested, and on ten faces of other crystals ionisation energies were on average 0.8 eV too low in r²SCAN and 0.4 eV off in HSE06, and up to 1.7 and 1.1 too low. No slab in those tests had a U."}, "notes": ["The slab was started in the crystal's magnetic order, and no other was tried at the face.", "The band edges are the crystal's own, and leave out the face's states in the gap.", "The moments are sizes, for each element's outermost atoms, however deep those lie. Each is within a sphere whose radius is about 0.4 of its atom's shortest bond, so a change in that bond at the face changes the value by that alone.", "The cut breaks 14.3 Ca–O (2.41 to 2.59 Å), 4.8 Fe–O (2.03 Å) and 4.8 Sb–O (1.99 Å) bonds per nm², for the two new faces together.", "With a U, the d or f electrons at a face may have several states, and no other was sought.", "The slab is bare and stoichiometric. A learned potential (PET-OMat) chose its cut and starting positions, from which r²SCAN+U relaxed it, with its middle held. A reconstruction may have been missed.", "The values leave out spin–orbit coupling.", "The remaining notes are on the crystal's structure and ground state.", "In our tests on oxides, the gap in r²SCAN with a U missed measured ones by 0.5 eV on average, and was about as often too wide as too narrow.", "r²SCAN+U can choose the wrong magnetic order, or give one to a crystal that really has none."], "values": {"surface_energy_J_per_m2": 1.43, "ionisation_energy_eV": 6.73, "electron_affinity_eV": 4.18, "ionisation_energy_hse06_eV": 7.36, "electron_affinity_hse06_eV": 3.85, "gap_at_face_eV": 1.91, "filled_surface_states_above_valence_top_eV": 0.63, "tensile_surface_stress_averaged_over_directions_N_per_m": 0.6, "outer_atoms_move_out_from_slab_middle_A": {"O": -0.19}, "moment_within_spheres_of_topmost_atoms_μB": {"Fe": 3.67}, "their_moment_within_spheres_in_the_crystal_μB": {"Fe": 4.02}}, "structure": {"cell": {"a": 5.429, "b": 5.559, "c": 9.442, "beta": 124.93}, "sites": [["Ca", "4e", 0.2373, 0.0496, 0.7494], ["Fe", "2a", 0, 0, 0], ["Sb", "2d", 0.5, 0, 0.5], ["O", "4e", 0.1593, 0.2024, 0.4534], ["O", "4e", 0.2522, 0.7082, 0.4518], ["O", "4e", 0.3433, 0.0284, 0.2525]], "relaxed_in": "r²SCAN+U (U = 2.5 eV on Fe)", "starting_structure": "a calculated one from the Materials Project", "slab": {"atoms": 120, "thickness_A": 16.7, "surface_cell": {"a": 7.74, "b": 10.86, "gamma": 90.2}}}, "ground_state": {"method": "r²SCAN+U", "program": "dft", "energy_above_hull_meV_per_atom": 0, "magnetic_order": "antiferromagnetic"}, "run_times": {"this_property": ["The learned potential PET-OMat, first guess at the structure, which DFT may not use (40 atoms): 11 s on 4 vCPUs (AMD EPYC).", "The learned potential PET-OMat, screening and relaxations of candidate slabs, 5 runs: from 87 s (at most 96 atoms, 1 face) to 15 min (at most 200 atoms, 8 faces) on 16 vCPUs (AMD EPYC), summing to 27 min.", "r²SCAN+U relaxation in a fixed cell, 6 runs (spin-polarised, cell with vacuum): from 73 s (80 atoms, 6 k-points, 5 steps) to 4.5 min (120 atoms, 9 k-points, 5 steps) on 16 vCPUs (AMD EPYC), summing to 16 min.", "r²SCAN+U single point, 13 runs (spin-polarised): from 18 s (40 atoms, 30 k-points) to 2.3 min (120 atoms, 9 k-points, cell with vacuum) on 16 vCPUs (AMD EPYC), summing to 14 min.", "r²SCAN+U single point with band energies, 4 runs (spin-polarised): from 16 s (40 atoms, 16 k-points, bands at 1 k-point) to 8.1 min (120 atoms, 6 k-points, bands at 17 k-points, cell with vacuum) on 16 vCPUs (AMD EPYC), summing to 22 min.", "HSE06 single point (40 atoms, 16 k-points, spin-polarised): 48 s on 32 vCPUs (AMD EPYC).", "HSE06 single point, 3 runs (80 atoms, 4 k-points, spin-polarised, cell with vacuum): 3.4 to 5.2 min each on 16 vCPUs (AMD EPYC), summing to 13 min.", "Together these used 25 vCPU-hours.", "These runs were for 3 cuts of its faces together."]}}